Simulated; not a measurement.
{"formula": "Ca2CoB10", "space_group": "Pbam", "property": "relaxed structure and formation energy", "method": {"name": "r²SCAN", "program": "dft", "known_error": "On magnetic metals in our tests, it missed measured formation enthalpies by 0.08 eV per atom and volumes by 2% on average. Its competing phases and elements may have used any of our builds. Put on one zero, their energies agreed within 0.13 meV per atom in nine of ten, but about one magnetic run in fifty ended in another state."}, "notes": ["A learned potential took the relaxation's first steps, and DFT finished it. No distortion of lower symmetry was looked for, except any that an order of spins or orbitals brings, so the crystal may be unstable against one.", "The hull is built from a list of measured and predicted phases of these elements, in the same method. Most of those were relaxed by a learned potential and then loosely by DFT, which in a few left the potential's cell as it was.", "In our tests the cohesive energies of 22 transition metals missed by 0.4 eV per atom on average, and a compound carries its elements' errors in proportion.", "A label such as B1 counts that element's sites, in the structure's order.", "The formation energy is relative to fcc Ca, ferromagnetic fcc Co (lower in r²SCAN than its usual form) and α-rhombohedral B.", "Our list of phases has no other structure of this formula, so none was compared.", "r²SCAN puts the magnetic metals Cr, Fe and Co too low in energy beside many of their compounds, so one that has been made can seem unstable, most of all where that element is among its competing phases. In our tests, the formation energies of CoSb, Co₂P, Zr₂Co, HfCo₂, FeGe, FeSi and Cr₃Si lay about 0.1 to 0.2 eV per atom above measured ones, but those of Pt's alloys with Cr or Fe (CrPt₃, FePt, FePt₃ and Fe₃Pt) lay about as far below.", "r²SCAN can give a metal moments that are too large, or that the real one lacks, and can choose the wrong order."], "caution": "Some of these results are doubtful; see the notes after them.", "structure": {"cell": {"a": 5.59, "b": 11.144, "c": 4.176}, "sites": [["Ca", "4g", 0.1896, 0.3628, 0], ["Co", "2b", 0, 0, 0.5], ["B", "4h", 0.0245, 0.1853, 0.5], ["B", "4h", 0.1289, 0.541, 0.5], ["B", "4h", 0.1661, 0.6982, 0.5], ["B", "8i", 0.1963, 0.1123, 0.2023]], "relaxed_in": "r²SCAN", "before_relaxation": {"source": "a calculated one from the Alexandria database", "space_group": "Pbam", "cell": {"a": 5.611, "b": 11.18, "c": 4.172}, "sites": [["Ca", "4g", 0.1961, 0.3649, 0], ["Co", "2b", 0, 0, 0.5], ["B", "4h", 0.0273, 0.186, 0.5], ["B", "4h", 0.1279, 0.5408, 0.5], ["B", "4h", 0.1631, 0.6982, 0.5], ["B", "8i", 0.1981, 0.1125, 0.2008]]}}, "values": {"formation_energy_eV_per_atom": -0.433, "energy_above_hull_meV_per_atom": 19, "cohesive_energy_eV_per_atom": 5.88, "band_gap_eV": 0.0, "states_at_fermi_level_per_eV_per_atom": 0.05, "unenhanced_sommerfeld_coefficient_mJ_per_K2_per_mol_of_atoms": 0.11, "density_g_per_cm3": 3.16, "volume_Å3_per_atom": 10.01, "magnetic_order": "antiferromagnetic", "kind_of_order_is_decided_in_this_method": true, "net_moment_μB_per_formula_unit": 0.0, "dimensions_of_bonding": 3, "is_polar": false, "nearest_neighbours_Å": {"B–B": 1.68, "Co–B": 2.07, "Ca–B": 2.86}, "neighbours": {"Ca": "20 B at 2.86 to 3.02 Å and 2 Co at 3.12 Å", "Co": "8 B (2 at 2.07, 4 at 2.08 and 2 at 2.12 Å) and 4 Ca at 3.12 Å", "B1": "4 B (1 at 1.68, 1 at 1.74 and 2 at 1.77 Å), 1 Co at 2.07 Å and 4 Ca (2 at 2.86 and 2 at 3.02 Å)", "B2": "4 B (1 at 1.71, 1 at 1.76 and 2 at 1.77 Å), 1 Co at 2.12 Å and 4 Ca (2 at 2.90 and 2 at 2.95 Å)", "B3": "5 B at 1.68 to 1.76 Å and 4 Ca (2 at 2.89 and 2 at 2.96 Å)", "B4": "4 B (1 at 1.69, 1 at 1.75 and 2 at 1.77 Å), 1 Co at 2.08 Å and 4 Ca at 2.90 to 2.98 Å"}, "shortest_distances_of_other_pairs_Å": {"Ca–Ca": 3.72}, "lowest_mixture_of_other_formulas": [{"formula": "CaB6", "space_group": "Pm-3m", "share_of_atoms": 0.808, "formation_energy_eV_per_atom": -0.477, "structure_is_from": "the Materials Project"}, {"formula": "CaCo2B2", "space_group": "I4/mmm", "share_of_atoms": 0.192, "formation_energy_eV_per_atom": -0.346, "structure_is_from": "OQMD"}], "energy_above_that_mixture_meV_per_atom": 19}, "notes_on_the_results": {"notes": ["The states at the Fermi level are averaged over about 0.1 eV. Its bands overlap so little that this average may be what gives it most of them, so they and the Sommerfeld coefficient are only rough.", "It has no gap, as the valence and conduction bands overlap, by at least 0.08 eV."]}, "run_times": {"relaxation_and_ground_state": ["The learned potential PET-OMat, first guess at the structure, which DFT may not use (26 atoms): 11 s on 4 vCPUs (AMD EPYC).", "r²SCAN single point (26 atoms, 32 k-points, spin-polarised): 21 s on 4 vCPUs (AMD EPYC).", "r²SCAN single point, 15 runs: from 7 s (26 atoms, 180 k-points, light settings) to 1.8 min (52 atoms, 192 k-points, spin-polarised) on 16 vCPUs, summing to 7.4 min.", "r²SCAN relaxation (26 atoms, 168 k-points, spin-polarised, 6 steps): 26 s on 16 vCPUs (AMD EPYC).", "r²SCAN single point with band energies, 3 runs (52 atoms, 192 k-points, spin-polarised): from 80 s (bands at 15 k-points) to 4.3 min (bands at 98 k-points) on 16 vCPUs, summing to 7.3 min.", "Together these used 4.1 vCPU-hours."]}}